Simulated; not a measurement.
{"formula": "TlFeOsO6", "space_group": "P312", "property": "electric field gradients and quadrupole couplings", "method": {"name": "r²SCAN+U (U = 2.5 eV on Fe)", "program": "dft", "known_error": "These runs use the DFT code's usual PAW data, as the ground state did."}, "notes": ["The gradients are for atoms at rest. Vzz is the tensor's principal value of largest size. A coupling is the size of eQVzz/h, for the isotope's tabulated quadrupole moment Q (Stone, IAEA, INDC(NDS)-0833, 2021).", "Spin–orbit coupling is left out, which can move the gradients at and beside Tl and Os. In our tests it moved some heavy elements' by next to nothing, and Bi's in Bi₂Se₃ by over half.", "We haven't compared a gradient at Tl and Os with measurement, so the known error doesn't cover it.", "The gradients are those of the magnetic state, whose order, uneven filling of the orbitals or slight distortion can give a site a gradient or an asymmetry that the structure's symmetry forbids. Where it makes a site's atoms differ, the largest is given. An NQR line leaves out the hyperfine field of that order, which would split it.", "The gradient at Os depends on how its open d shell is filled, which spin–orbit coupling, left out here, can change. In our tests on four salts of Fe with nearly degenerate d orbitals, the splittings were mostly 1.6 to 3 times too large.", "The remaining notes are on the crystal's structure and ground state.", "The magnetic orders were compared without spin–orbit coupling, which is strong on Os, and can change which is lowest.", "r²SCAN+U can choose the wrong magnetic order, or give one to a crystal that really has none."], "caution": "Some of these results are doubtful; see the notes after them.", "values": {"sites": {"Tl": {"Vzz_1e21_V_per_m2": 0.09, "asymmetry": 0.0}, "Fe": {"Vzz_1e21_V_per_m2": 1.3, "asymmetry": 0.0}, "Os": {"Vzz_1e21_V_per_m2": 0.05, "asymmetry": 0.0, "Vzz_axis": "along c", "isotope": "189Os", "quadrupole_coupling_size_MHz": 0.985, "highest_NQR_line_MHz": 0.492}, "O": {"Vzz_1e21_V_per_m2": 5.78, "asymmetry": 0.65, "isotope": "17O", "quadrupole_coupling_size_MHz": 3.58, "highest_NQR_line_MHz": 1.0}}}, "structure": {"cell": {"a": 5.178, "c": 4.699}, "sites": [["Tl", "1a", 0, 0, 0], ["Fe", "1d", "1/3", "2/3", 0.5], ["Os", "1f", "2/3", "1/3", 0.5], ["O", "6l", 0.3749, 0.0125, 0.7244]], "relaxed_in": "r²SCAN+U (U = 2.5 eV on Fe)", "starting_structure": "a calculated one from the Alexandria database"}, "ground_state": {"method": "r²SCAN+U", "program": "dft", "energy_above_hull_meV_per_atom": 92, "magnetic_order": "ferrimagnetic"}, "notes_on_the_results": {"notes": ["At Os, a coarser mesh of k-points changes the gradient by 55%.", "By Löwdin's projections in the DFT code, Os's d orbitals hold 5.58 electrons, and dxy + dx²−y² − (dxz + dyz)/2 − dz² is −0.05, with z along the axis of Vzz. These counts move charge from anions to cations, so they compare only between sites with like neighbours, and to about 0.03 electron. A positive imbalance makes Vzz more positive, but uneven p orbitals, which aren't counted, often outweigh it.", "At Tl, Fe and O, a coarser mesh of k-points may change the gradient by up to a quarter, or by 0.04 × 10²¹ V/m² where it is small.", "The remaining notes are on the crystal's structure and ground state.", "The electrons with a U may settle in several states, and this is the lowest that a search found in this cell.", "The crystal comes out as a metal with its U, which suits insulators: a U favours moments, and an order of charges or orbitals that would open a gap can be missed."]}, "run_times": {"this_property": ["r²SCAN+U single point with electric field gradients (9 atoms, 4,050 k-points, spin-polarised): 2.1 min on 16 vCPUs (Intel Xeon).", "r²SCAN+U single point with electric field gradients on a coarser k-mesh as a check (9 atoms, 2,016 k-points, spin-polarised): 1.7 min on 4 vCPUs (Intel Xeon).", "r²SCAN+U single point (9 atoms, 1,100 k-points, spin-polarised): 51 s on 16 vCPUs (Intel Xeon).", "Together these used 54 vCPU-minutes."]}}